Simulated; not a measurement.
{"formula": "Y2Co3AlGe4", "space_group": "P-4m2", "property": "plasma frequency and Fermi velocity", "method": {"name": "r²SCAN", "program": "The DFT code and BoltzTraP2 26.3.1", "known_error": "In our tests on 28 metals, its plasma frequencies missed the measured ones by 13% in the median and were mostly too high, most of all in the magnets Fe and FeSn, at 1.7 and 2.6 times the measured."}, "notes": ["BoltzTraP2 interpolated the bands from 315 irreducible k-points. The sums over the Fermi surface are at 300 K, without spin–orbit coupling. The plasma frequency is Drude's, unscreened. All electrons are taken to have one mean free path λ, which isn't calculated. Correlations that make electrons heavier are left out.", "These are the figures of the magnetic order that is given, and can change much with that order.", "The remaining notes are on the crystal's structure and ground state.", "r²SCAN puts the magnetic metals Cr, Fe and Co too low in energy beside many of their compounds, so one that has been made can seem unstable, most of all where that element is among its competing phases.", "r²SCAN can give a metal moments that are too large, or that the real one lacks, and can choose the wrong order."], "values": {"plasma_frequency_eV": 3.93, "rms_fermi_velocity_1e5_m_per_s": 4.56, "resistivity_times_mean_free_path_1e-16_ohm_m2": 15.4, "lowest_plasma_frequency_eV": 1.82, "highest_plasma_frequency_eV": 4.64, "resistivity_times_mean_free_path_along_best_axis_1e-16_ohm_m2": 11.1, "resistivity_times_mean_free_path_along_worst_axis_1e-16_ohm_m2": 65.0, "spin_polarisation_of_current_percent": 20}, "structure": {"cell": {"a": 4.023, "c": 10.076}, "sites": [["Y", "2g", 0, 0.5, 0.266], ["Co", "1a", 0, 0, 0], ["Co", "2g", 0, 0.5, 0.619], ["Al", "1b", 0.5, 0.5, 0], ["Ge", "1c", 0.5, 0.5, 0.5], ["Ge", "1d", 0, 0, 0.5], ["Ge", "2g", 0, 0.5, 0.8467]], "relaxed_in": "r²SCAN", "starting_structure": "a calculated one from the Alexandria database"}, "ground_state": {"method": "r²SCAN", "program": "dft", "energy_above_hull_meV_per_atom": 96, "magnetic_order": "ferromagnetic"}, "notes_on_the_results": {"notes": ["The plasma frequency is 4.64 eV in the ab plane and 1.82 along c, with a root mean square of 3.93.", "The resistivity times λ is 11.1 × 10⁻¹⁶ Ω m² in the ab plane and 65.0 along c, with a harmonic mean of 15.4.", "The mean plasma frequency is 3.04 eV for the majority spin and 2.49 eV for the minority spin, which add in squares. In these sums the two spins have 0.19 and 0.28 states per eV and atom, with root-mean-square velocities of 5.54 and 3.76 × 10⁵ m/s. With one relaxation time, the current's spin polarisation is 20%, in favour of the majority spin."]}, "run_times": {"this_property": ["r²SCAN single point with band energies, 5 runs (10 atoms, 576 k-points, spin-polarised): from 13 s (bands at 56 k-points) to 94 s (bands at 315 k-points) on 16 vCPUs, summing to 4.8 min.", "BoltzTraP2, band interpolation and Boltzmann transport, 3 runs (10 atoms, 15 bands): from 6 s (56 irreducible k-points) to 8 s (135 irreducible k-points) on 4 vCPUs (AMD EPYC), summing to 21 s.", "Together these used 78 vCPU-minutes."]}}